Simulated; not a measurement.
{"formula": "Ta2NbB2", "space_group": "P4/mbm", "property": "optical response and colour of a metal", "method": {"name": "r²SCAN", "program": "dft", "known_error": "In our tests on 21 metals, its reflectance near 633 nm missed the measured one by 4 percentage points in the median, but by 19 to 28 in copper, TiN and AuAl₂, and in an earlier test by 38 in VN."}, "notes": ["The spectrum is that of independent particles, without local fields or spin–orbit coupling. The free electrons' damping isn't calculated, but taken as 0.1 eV. The transitions between bands are smeared by 0.1 eV, and their lifetimes, which would smooth peaks and dips, are left out.", "A reflectance is a flat surface's at normal incidence, and the colour is that of its mirror reflection in daylight. They and ε are means over polarisations. The film is free-standing and has that mean ε, and the sunlight is AM1.5G. The sphere is far smaller than the wavelength, and a value for a range is a mean over photon energy.", "The lowest plasmon is taken as the first energy at which ε₁ rises through zero with an ε₂ under 2, or under 5 if that zero is sharp. The strongest peak of energy loss can lie far higher. Over 8 eV ε₁ often grazes zero, so the plasmon can be many eV wide, and another zero could have counted. Its energy hasn't been tested against measurement."], "values": {"unscreened_plasma_energy_of_free_electrons_eV": 4.77, "least_unscreened_plasma_energy_over_polarisations_eV": 4.37, "polarisation_of_plasmon_and_onset": "along c", "lowest_plasmon_eV": 22.93, "interband_onset_eV": null, "reflectance_percent": {"450 nm": 51, "550 nm": 51, "633 nm": 54, "650 nm": 54}, "permittivity_at_633_nm": {"ε1": 2.9, "ε2": 23}, "interband_ε2": {"0.5 eV": 36, "0.75 eV": 33, "1 eV": 34, "1.25 eV": 35, "1.5 eV": 28, "2 eV": 23, "3 eV": 18, "5 eV": 13}, "colour_CIELAB": {"L*": 77, "a*": 2, "b*": 1, "C*": 2}, "sunlight_absorbed_by_an_opaque_piece_percent": 43, "daylight_through_a_10_nm_film_percent": 21, "width_of_hyperbolic_range_eV": 0.0, "absorption_of_a_small_sphere_in_water_um2_per_um3": {"400 to 700 nm": 12, "700 to 1350 nm": 4.6}, "mean_interband_ε2_from_800_to_2500_nm": 33}, "structure": {"cell": {"a": 6.195, "c": 3.279}, "sites": [["Ta", "4g", 0.178, 0.678, 0], ["Nb", "2b", 0, 0, 0.5], ["B", "4h", 0.3932, 0.8932, 0.5]], "relaxed_in": "r²SCAN", "starting_structure": "a calculated one from the Open Quantum Materials Database"}, "ground_state": {"method": "r²SCAN", "program": "dft", "energy_above_hull_meV_per_atom": 4, "magnetic_order": "none"}, "notes_on_the_results": {"notes": ["The free electrons' plasma energy is 4.77 eV (4.4 across c and 5.5 along c). The plasmon is given for light polarised along c, where the crystal conducts best. That polarisation's ε₁ first rises through zero at 1.56 eV, but with an ε₂ of 19 that is too damped to count as a plasmon. The lowest zero that is sharp, or has little loss, is the plasmon at 22.93 eV.", "For light polarised along c, the ε₂ of the transitions between bands is already over 1 at 0.3 eV, the lowest energy that is looked at, so no onset is given. A clear window, in which it stays under 1 just above the plasmon, is looked for only where the plasmon lies under 5 eV.", "At 633 nm, depending on the polarisation, it reflects 57% across c and 48% along c, a contrast of 9 points.", "The absorption of a small sphere of it in water has no strong, clear peak between 0.5 and 5 eV, but rises to 39 μm² per μm³ by 5 eV. The sphere's plasmon needs ε₁ near −3.5 and a small ε₂.", "From 0.71 eV to 1.56 eV, ε₁ is negative for one polarisation and positive for another, and that is the widest of several such stretches. But to count as hyperbolic it has to be larger in size than ε₂ in both, and no such range is 0.05 eV wide. Within that stretch it comes nearest at 0.97 eV, where ε is 13 + 39i across c and −15 + 32i along c."]}, "run_times": {"this_property": ["r²SCAN single point with independent-particle optics (10 atoms, 450 k-points, 225-point k-mesh for the optics, 117 bands, k·p interpolation between the k-points): 47 s on 4 vCPUs (AMD EPYC)."]}}